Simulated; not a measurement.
{"formula": "La2PdCuAs2O2", "space_group": "P-4m2", "property": "electric field gradients and quadrupole couplings", "method": {"name": "r²SCAN", "program": "dft", "known_error": "In our tests on 74 crystals, 83 quadrupole couplings of various elements lay typically 10% from the measured ones, and within 25% four times in five, though small ones can be far off."}, "notes": ["The gradients are for atoms at rest. Vzz is the tensor's principal value of largest size. A coupling is the size of eQVzz/h, for the isotope's tabulated quadrupole moment Q (Stone, IAEA, INDC(NDS)-0833, 2021). A site's number counts its element's sites in the structure's order.", "The remaining notes are on the crystal's structure and ground state.", "r²SCAN binds monovalent Cu in oxides too weakly against divalent Cu and the metal, by about 0.1 eV for each Cu atom in our test against measurement. So it makes Cu₂O unstable against CuO and Cu, though the real one is stable."], "caution": "Some of these results are doubtful; see the notes after them.", "values": {"sites": {"La": {"Vzz_1e21_V_per_m2": 9.2, "asymmetry": 0.0, "isotope": "139La", "quadrupole_coupling_size_MHz": 45.8, "highest_NQR_line_MHz": 9.82}, "Pd": {"Vzz_1e21_V_per_m2": null}, "Cu": {"Vzz_1e21_V_per_m2": 1.13, "asymmetry": 0.0, "Vzz_axis": "along c", "isotope": "63Cu", "quadrupole_coupling_size_MHz": 6.04, "highest_NQR_line_MHz": 3.02}, "As": {"Vzz_1e21_V_per_m2": -5.6, "asymmetry": 0.17, "isotope": "75As", "quadrupole_coupling_size_MHz": 42.1, "highest_NQR_line_MHz": 21.1}, "O1": {"Vzz_1e21_V_per_m2": 0.5, "asymmetry": 0.0, "isotope": "17O", "quadrupole_coupling_size_MHz": 0.308, "highest_NQR_line_MHz": 0.093}, "O2": {"Vzz_1e21_V_per_m2": 0.83, "asymmetry": 0.0, "isotope": "17O", "quadrupole_coupling_size_MHz": 0.515, "highest_NQR_line_MHz": 0.155}}}, "structure": {"cell": {"a": 4.174, "c": 8.434}, "sites": [["La", "2g", 0, 0.5, 0.36], ["Pd", "1a", 0, 0, 0], ["Cu", "1b", 0.5, 0.5, 0], ["As", "2g", 0, 0.5, 0.8458], ["O", "1c", 0.5, 0.5, 0.5], ["O", "1d", 0, 0, 0.5]], "relaxed_in": "r²SCAN", "starting_structure": "a calculated one from the Open Quantum Materials Database"}, "ground_state": {"method": "r²SCAN", "program": "dft", "energy_above_hull_meV_per_atom": 7, "magnetic_order": "none"}, "notes_on_the_results": {"notes": ["In 10²¹ V/m², Vzz comes out as +4.78 (asymmetry 0.00) at Pd. That isn't given as a value, since it's what is left of large parts that cancel, on which our codes have disagreed.", "By Löwdin's projections, Cu's d orbitals hold 9.70 electrons, and dxy + dx²−y² − (dxz + dyz)/2 − dz² is −0.01, with z along the axis of Vzz. These counts move charge from anions to cations, so they compare only between sites with like neighbours, and to about 0.03 electron. A positive imbalance makes Vzz more positive, but uneven p orbitals, which aren't counted, often outweigh it.", "At La, As, O1 and O2, a coarser mesh of k-points may change the gradient by up to a quarter, or by 0.04 × 10²¹ V/m² where it is small."]}, "run_times": {"this_property": ["r²SCAN single point with electric field gradients (8 atoms, 2,700 k-points): 24 s on 16 vCPUs (AMD EPYC).", "r²SCAN single point with electric field gradients (8 atoms, 1,210 k-points): 30 s on 4 vCPUs (AMD EPYC).", "r²SCAN single point (8 atoms, 576 k-points): 30 s on 4 vCPUs (AMD EPYC).", "Together these used 10 vCPU-minutes."]}}